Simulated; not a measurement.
{"material": "Os(0001) on Ta₂C(01−11) (anti-CdI₂ structure)", "family": "metal films on conducting carbides and nitrides", "design": {"metal": "Os(0001)", "substrate": "Ta2C(01-11)"}, "interface": "Os(0001) on Ta₂C(01−11) (anti-CdI₂ structure)", "metal_structure": "hcp", "model": "A clean film on a clean face, at 0 K. It is strained to a common cell with at least six of its atoms to a layer, and never to a smaller one or a multiple of that, even where the two lattices match, so it usually meets the face at many different sites. The work of adhesion is the work to part them, or twice the metal's surface energy if that is less. The contact angle follows from it by the Young–Dupré equation.", "method": "r²SCAN+rVV10 with PAW at 450 eV, in the DFT code. The learned potential PET-MAD searched for the face's reconstruction and the film's placing, and DFT relaxed the lowest that it found, with the ceramic's lower half held and the film's outer layers rigid. There is no dipole correction. Each material's crystal and surface energy, and an insulator's band edges, were calculated once beforehand, and aren't among this design's timed runs.", "check_against_measurements": {"summary": "The work of adhesion was compared with published wetting, mostly read at second hand (Samsonov 1980, Xiao 1996, Nicholas 1998, Frage 2002, and others). Nearly all is of liquid drops, whose works were divided by 0.78, the median ratio of the liquids' measured tensions to the calculated surface energies. Only six pairs on these crystals were scored, too few for a verdict. Changes between Ag, Cu, Co and Ni on TiN were 0.89 J/m² off, against 1.68 for predicting none. The one change of substrate was 2.7 J/m² off, against a single doubtful angle for Co on ZrN, so the least change is supported only for a change of metal. On TiN and TiC, Ag, Cu, Co and Sn came out 0.5 to 1.2 J/m² too high. Pairs that reacted in the laboratory or were disputed were left out, though some are allowed here, such as Co on TiC. The angle was not scored, and the height is unchecked. Those six are all on the rock salt structure. Two that were found later, Cu on Mo₂C and Ag on Ti₂SnC, were missed by 0.1 and 0.2 J/m². The second was calculated to wet fully, so its value is just twice silver's surface energy. The other structures are unchecked, as are films of Sb, Bi and compounds.", "properties": {"work of adhesion": {"bar": "missed, with an error in a change of 1.30 J/m² where at most 0.45 was allowed, on 4 independent changes where 8 were needed", "least_change_taken_as_resolved": "1.5 J/m²"}}}, "work_of_adhesion_J_per_m2": 4.78, "work_to_part_J_per_m2": 4.78, "work_to_part_before_sides_relax_J_per_m2": 5.3, "work_to_part_by_PET_MAD_J_per_m2": 4.2, "given_back_as_sides_relax_J_per_m2": {"film": 0.3, "ceramic": 0.23}, "contact_angle_degrees": 72, "metal_surface_energy_J_per_m2": 3.64, "ceramic_surface_energy_mean_of_both_faces_J_per_m2": 3.0, "first_layer_above_highest_ceramic_atom_angstrom": 2.22, "first_layer_to_nearest_ceramic_atom": {"Os–Ta": {"least_angstrom": 2.52, "mean_angstrom": 2.7, "film_atoms": 8, "film_atoms_near_the_least": 6, "near_means_within_angstrom": 0.35}, "Os–C": {"least_angstrom": 2.19, "mean_angstrom": 2.98, "film_atoms": 8, "film_atoms_near_the_least": 1, "near_means_within_angstrom": 0.35}}, "in_the_top_angstrom_of_a_cell_of_the_bare_face": "1 C and 2 Ta", "area_angstrom2": 52.3, "film_principal_strains": [0.0287, -0.0158], "angle_as_laid_between_film_shortest_in_plane_bond_and_face_shortest_repeat_degrees": 31.1, "k_mesh": [4, 4, 1], "crystals": ["Ta₂C is indexed in P-3m1, with a = 3.103 Å, c = 4.933 Å, as DFT relaxed it. It started from the Crystallography Open Database's entry 8101059, which PET-MAD relaxed first."], "structure_relaxed_by_PET_MAD": {"cell_angstrom": [[-4.654, -5.617, 0.0], [4.654, -5.617, 0.0], [0.0, 0.0, 27.111]], "elements": ["Ta", "Ta", "Ta", "C", "C", "C", "Ta", "Ta", "Ta", "Ta", "Ta", "Ta", "C", "C", "C", "Ta", "Ta", "Ta", "Ta", "Ta", "Ta", "C", "C", "C", "Ta", "Ta", "Ta", "Ta", "Ta", "Ta", "C", "C", "C", "Ta", "Ta", "Ta", "Os", "Os", "Os", "Os", "Os", "Os", "Os", "Os", "Os", "Os", "Os", "Os", "Os", "Os", "Os", "Os", "Os", "Os", "Os", "Os", "Os", "Os", "Os", "Os", "Os", "Os", "Os", "Os", "Os", "Os", "Os", "Os"], "positions_angstrom": [[0.0, -4.563, 5.564], [3.103, -4.563, 5.564], [-3.102, -4.563, 5.564], [-1.551, -3.072, 5.5], [1.552, -3.072, 5.5], [0.0, -8.689, 5.5], [0.0, -1.592, 5.847], [-1.551, -7.21, 5.847], [1.552, -7.21, 5.847], [-1.552, -3.292, 7.819], [1.551, -3.292, 7.819], [-0.0, -8.91, 7.819], [-0.0, -1.761, 7.987], [-1.551, -7.378, 7.987], [1.551, -7.378, 7.987], [3.103, -5.849, 8.174], [-3.103, -5.849, 8.174], [-0.0, -5.849, 8.174], [0.0, -2.003, 10.181], [-1.542, -7.595, 10.185], [1.54, -7.597, 10.184], [3.105, -6.089, 10.376], [-3.105, -6.088, 10.378], [0.0, -6.078, 10.39], [-1.555, -4.571, 10.518], [1.552, -4.57, 10.511], [-0.0, -10.184, 10.511], [3.125, -6.256, 12.591], [-3.135, -6.255, 12.6], [0.006, -6.256, 12.67], [-1.589, -4.738, 12.699], [1.597, -4.742, 12.694], [-0.006, -10.35, 12.712], [0.012, -3.357, 12.872], [-1.525, -8.833, 12.843], [1.513, -8.844, 12.85], [-2.278, -6.504, 15.14], [-2.415, -9.308, 15.219], [-0.024, -10.617, 14.874], [-4.698, -10.68, 15.231], [-2.4, -12.129, 15.13], [-4.693, -7.741, 15.131], [-4.68, -13.444, 15.107], [-2.262, -14.918, 15.23], [-3.908, -6.422, 17.268], [-3.941, -9.238, 17.326], [-1.566, -10.71, 17.247], [-6.247, -10.713, 17.325], [-3.923, -12.085, 17.316], [-1.588, -13.461, 17.285], [-1.589, -7.895, 17.284], [-3.926, -14.896, 17.251], [-2.356, -6.464, 19.456], [-2.356, -9.273, 19.456], [-0.028, -10.677, 19.456], [-4.683, -10.677, 19.456], [-2.356, -12.081, 19.456], [-4.683, -7.869, 19.456], [-4.683, -13.486, 19.456], [-2.356, -14.89, 19.456], [-3.907, -6.464, 21.611], [-3.907, -9.273, 21.611], [-1.58, -10.677, 21.611], [-6.234, -10.677, 21.611], [-3.907, -12.081, 21.611], [-1.58, -13.486, 21.611], [-1.58, -7.869, 21.611], [-3.907, -14.89, 21.611]]}, "structure_relaxed_by_DFT": {"cell_angstrom": [[-4.654, -5.617, 0.0], [4.654, -5.617, 0.0], [0.0, 0.0, 27.111]], "elements": ["Ta", "Ta", "Ta", "C", "C", "C", "Ta", "Ta", "Ta", "Ta", "Ta", "Ta", "C", "C", "C", "Ta", "Ta", "Ta", "Ta", "Ta", "Ta", "C", "C", "C", "Ta", "Ta", "Ta", "Ta", "Ta", "Ta", "C", "C", "C", "Ta", "Ta", "Ta", "Os", "Os", "Os", "Os", "Os", "Os", "Os", "Os", "Os", "Os", "Os", "Os", "Os", "Os", "Os", "Os", "Os", "Os", "Os", "Os", "Os", "Os", "Os", "Os", "Os", "Os", "Os", "Os", "Os", "Os", "Os", "Os"], "positions_angstrom": [[0.0, -4.563, 5.564], [3.103, -4.563, 5.564], [-3.102, -4.563, 5.564], [-1.551, -3.072, 5.5], [1.552, -3.072, 5.5], [0.0, -8.689, 5.5], [0.0, -1.592, 5.847], [-1.551, -7.21, 5.847], [1.552, -7.21, 5.847], [-1.552, -3.292, 7.819], [1.551, -3.292, 7.819], [-0.0, -8.91, 7.819], [0.0, -1.761, 7.987], [-1.551, -7.378, 7.987], [1.551, -7.378, 7.987], [3.103, -5.849, 8.174], [-3.103, -5.849, 8.174], [0.0, -5.849, 8.174], [-0.004, -1.986, 10.166], [-1.548, -7.589, 10.17], [1.545, -7.587, 10.171], [3.1, -6.068, 10.354], [-3.103, -6.068, 10.354], [-0.004, -6.062, 10.381], [-1.549, -4.552, 10.51], [1.541, -4.553, 10.507], [-0.001, -10.165, 10.491], [3.138, -6.235, 12.557], [-3.145, -6.244, 12.564], [0.002, -6.261, 12.654], [-1.605, -4.72, 12.724], [1.601, -4.725, 12.728], [-0.003, -10.339, 12.701], [0.007, -3.328, 12.845], [-1.513, -8.818, 12.818], [1.503, -8.825, 12.82], [-2.268, -6.551, 15.063], [-2.425, -9.34, 15.135], [-0.004, -10.64, 14.868], [-4.677, -10.733, 15.16], [-2.395, -12.194, 15.052], [-4.688, -7.699, 15.038], [-4.664, -13.438, 15.069], [-2.218, -14.941, 15.142], [-3.89, -6.452, 17.211], [-3.924, -9.275, 17.261], [-1.558, -10.72, 17.178], [-6.226, -10.732, 17.25], [-3.902, -12.105, 17.25], [-1.568, -13.484, 17.207], [-1.585, -7.922, 17.205], [-3.902, -14.918, 17.187], [-2.338, -6.486, 19.343], [-2.338, -9.295, 19.343], [-0.011, -10.699, 19.343], [-4.665, -10.699, 19.343], [-2.338, -12.103, 19.343], [-4.665, -7.891, 19.343], [-4.665, -13.508, 19.343], [-2.338, -14.912, 19.343], [-3.89, -6.486, 21.499], [-3.89, -9.295, 21.499], [-1.563, -10.699, 21.499], [-6.217, -10.699, 21.499], [-3.89, -12.103, 21.499], [-1.563, -13.508, 21.499], [-1.563, -7.891, 21.499], [-3.89, -14.912, 21.499]]}, "run_times": ["search of a film's placings with PET-MAD (68 atoms): 45 s on 16 vCPUs (AMD EPYC).", "r²SCAN+rVV10 relaxation of a slab, 5 runs (32 to 68 atoms): 21 to 266 s each on 16 vCPUs (AMD EPYC, Intel Xeon)."]}